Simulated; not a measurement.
{"formula": "La2RhIrB2N2", "space_group": "P-4m2", "property": "optical response and colour of a metal", "method": {"name": "r²SCAN", "program": "dft", "known_error": "In our tests on 21 metals, its reflectance near 633 nm missed the measured one by 4 percentage points in the median, but by 19 to 28 in copper, TiN and AuAl₂, and in an earlier test by 38 in VN."}, "notes": ["The spectrum is that of independent particles, without local fields or spin–orbit coupling. The free electrons' damping isn't calculated, but taken as 0.1 eV. The transitions between bands are smeared by 0.1 eV, and their lifetimes, which would smooth peaks and dips, are left out.", "A reflectance is a flat surface's at normal incidence, and the colour is that of its mirror reflection in daylight. They and ε are means over polarisations. The film is free-standing and has that mean ε, and the sunlight is AM1.5G. The sphere is far smaller than the wavelength, and a value for a range is a mean over photon energy.", "r²SCAN misplaces the f levels of La, so the transitions from or to them are unreliable.", "The lowest plasmon is taken as the first energy at which ε₁ rises through zero with an ε₂ under 2, or under 5 if that zero is sharp. The strongest peak of energy loss can lie far higher. Over 8 eV ε₁ often grazes zero, so the plasmon can be many eV wide, and another zero could have counted. Its energy hasn't been tested against measurement."], "structure": {"cell": {"a": 3.878, "c": 7.523}, "sites": [["La", "2g", 0, 0.5, 0.3273], ["Rh", "1a", 0, 0, 0], ["Ir", "1b", 0.5, 0.5, 0], ["B", "2g", 0, 0.5, 0.856], ["N", "2g", 0, 0.5, 0.6596]], "relaxed_in": "r²SCAN", "starting_structure": "a calculated one from the Open Quantum Materials Database"}, "values": {"unscreened_plasma_energy_of_free_electrons_eV": 3.68, "least_unscreened_plasma_energy_over_polarisations_eV": 3.5, "polarisation_of_plasmon_and_onset": "none, as they are those of the mean ε", "lowest_plasmon_eV": 12.42, "interband_onset_eV": null, "reflectance_percent": {"450 nm": 41, "550 nm": 41, "633 nm": 42, "650 nm": 42}, "permittivity_at_633_nm": {"ε1": 10, "ε2": 13}, "interband_ε2": {"0.5 eV": 6.0, "0.75 eV": 5.2, "1 eV": 3.8, "1.25 eV": 6.0, "1.5 eV": 7.7, "2 eV": 13, "3 eV": 13, "5 eV": 7.2}, "colour_CIELAB": {"L*": 70, "a*": 0, "b*": 1, "C*": 1}, "sunlight_absorbed_by_an_opaque_piece_percent": 58, "daylight_through_a_10_nm_film_percent": 31, "width_of_hyperbolic_range_eV": 0.0, "absorption_of_a_small_sphere_in_water_um2_per_um3": {"400 to 700 nm": 13, "700 to 1350 nm": 6.6}, "mean_interband_ε2_from_800_to_2500_nm": 5.7}, "ground_state": {"method": "r²SCAN", "program": "dft", "energy_above_hull_meV_per_atom": 0, "magnetic_order": "none"}, "notes_on_the_results": {"notes": ["The free electrons' plasma energy is 3.68 eV (3.8 across c and 3.5 along c). The mean ε₁ first rises through zero at 0.97 eV, but with an ε₂ of 5.1 that is too damped to count as a plasmon. The lowest zero that is sharp, or has little loss, is the plasmon at 12.42 eV.", "Up to 8 eV, the mean ε₂ of the transitions between bands has a local peak of 14 at 2.5 eV. It is already over 1 at 0.3 eV, the lowest energy that is looked at, so no onset is given. A clear window, in which it stays under 1 just above the plasmon, is looked for only where the plasmon lies under 5 eV.", "At 633 nm, depending on the polarisation, it reflects 40% across c and 45% along c, a contrast of 5 points.", "Between 0.5 and 5 eV, a small sphere of it in water absorbs with its most prominent peak at 0.92 eV, where its cross-section for each volume is 16 μm² per μm³ and ε is −3.5 + 5.6i for the polarisation that absorbs most. By 5 eV that cross-section has risen further, to 49. The sphere's plasmon needs ε₁ near −3.5 and a small ε₂.", "From 3.10 eV to 4.08 eV, ε₁ is negative for one polarisation and positive for another, and that is the widest of several such stretches. But to count as hyperbolic it has to be larger in size than ε₂ in both, and no such range is 0.05 eV wide. Within that stretch it comes nearest at 3.48 eV, where ε is 4.3 + 7.7i across c and −3.8 + 12i along c."]}, "run_times": {"this_property": ["r²SCAN single point with independent-particle optics (8 atoms, 512 k-points, 70 empty bands): 28 min on 4 vCPUs (AMD EPYC)."]}}